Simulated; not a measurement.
{"formula": "In2TeS4", "space_group": "I4/m", "property": "Seebeck coefficient against doping and temperature", "of": {"carriers": "holes"}, "method": {"name": "Boltzmann equation at a constant relaxation time, on r²SCAN's bands with spin–orbit coupling and without rVV10", "program": "The DFT code and BoltzTraP2 26.3.1"}, "notes": ["BoltzTraP2 interpolated the bands from 331 k-points that symmetry leaves distinct, and misses further points near the edges by about 1 meV.", "Each mass is that of one parabolic band with as many holes and the same conductivity or Seebeck coefficient.", "The values without an axis are for grains of all orientations side by side.", "While one sign of carrier conducts, the coefficient depends on how the relaxation time changes with energy, and not on its length. The second set of values has scattering in proportion to the density of states, which in doped crystals missed measurements by more, nearly always falling short, and sometimes had the wrong sign.", "Doping only moves the Fermi level in the static crystal's bands, which is crude at 10²¹ per cm³. Phonon drag and polarons are left out, and whether the crystal can be so doped or so heated isn't calculated.", "The remaining notes are on the crystal's structure and ground state.", "The gap in r²SCAN+rVV10 is typically 20 to 30% too narrow, by our tests."], "caution": "Some of these results are doubtful; see the notes after them.", "structure": {"cell": {"a": 7.276, "c": 6.757}, "sites": [["In", "4d", 0, 0.5, 0.25], ["Te", "2a", 0, 0, 0], ["S", "8h", 0.1811, 0.3242, 0]], "relaxed_in": "r²SCAN+rVV10", "starting_structure": "a calculated one from the Alexandria database"}, "values": {"net_doping_per_cm3": [1e+18, 1e+19, 1e+20, 1e+21], "seebeck_coefficient_microvolt_per_K": {"300 K": [734, 536, 340, 154], "600 K": [791, 592, 394, 195], "900 K": [808, 610, 411, 209]}, "seebeck_coefficient_with_scattering_by_density_of_states_microvolt_per_K": {"300 K": [668, 470, 276, 107], "600 K": [773, 575, 378, 192], "900 K": [819, 623, 425, 232]}, "seebeck_coefficient_by_axis_microvolt_per_K": {"a": {"300 K": [735, 536, 340, 156], "600 K": [791, 593, 394, 194], "900 K": [808, 610, 411, 209]}, "c": {"300 K": [734, 536, 338, 148], "600 K": [790, 592, 394, 195], "900 K": [808, 610, 411, 210]}}, "conductivity_over_relaxation_time_1e18_per_ohm_m_s": {"300 K": [0.011, 0.11, 1.1, 9.8], "600 K": [0.0079, 0.079, 0.79, 7.3], "900 K": [0.0062, 0.062, 0.61, 5.7]}, "conductivity_over_relaxation_time_by_axis_1e18_per_ohm_m_s": {"a": {"300 K": [0.012, 0.12, 1.2, 11], "600 K": [0.0088, 0.088, 0.87, 8.1], "900 K": [0.0068, 0.068, 0.68, 6.3]}, "c": {"300 K": [0.0088, 0.088, 0.87, 7.8], "600 K": [0.0062, 0.062, 0.62, 5.7], "900 K": [0.0049, 0.049, 0.48, 4.5]}}, "fermi_level_below_the_valence_band_top_eV": {"300 K": [-0.16, -0.1, -0.04, 0.04], "600 K": [-0.37, -0.26, -0.14, -0.01], "900 K": [-0.6, -0.43, -0.25, -0.06]}, "conductivity_mass_in_electron_masses": {"300 K": [2.6, 2.6, 2.6, 2.9], "600 K": [3.6, 3.6, 3.6, 3.9], "900 K": [4.6, 4.6, 4.6, 4.9]}, "seebeck_mass_in_electron_masses": {"300 K": [6.5, 6.5, 6.5, 6.3], "600 K": [5.0, 5.0, 5.0, 4.6], "900 K": [3.8, 3.8, 3.8, 3.5]}, "highest_power_factor_over_relaxation_time_1e10_W_per_m_K2_s": {"300 K": 23, "600 K": 28, "900 K": 25}, "doping_at_that_power_factor_per_cm3": {"300 K": 8e+20, "600 K": 1e+21, "900 K": 1e+21}, "seebeck_coefficient_at_that_power_factor_microvolt_per_K": {"300 K": 168, "600 K": 195, "900 K": 209}, "gap_of_these_bands_eV": 1.89}, "ground_state": {"method": "r²SCAN+rVV10", "program": "dft", "energy_above_hull_meV_per_atom": 48, "magnetic_order": "none"}, "notes_on_the_results": {"notes": ["The bands have a gap of 1.89 eV, against a gap of 1.87 eV without spin–orbit coupling.", "Within 0.3 eV of their top, the valence bands have maxima at the zone-boundary point k = (0.5, 0.5, 0) (2 valleys) and at a point near k = (0.01, 0, 0.57) (2 valleys, 0.01 eV lower). Here k is in the reciprocal axes of the conventional cell. Valleys with a barrier of under 15 meV between them count as one.", "The highest power factor is sought among the dopings of 10¹⁷ to 10²¹ per cm³ that give the coefficient the carriers' own sign, and leave the Fermi level within 0.5 eV of the gap. At 600 and 900 K it is still rising at one of those limits."], "on_the_method": {"known_error": "In our only tests with gaps over 1 eV in r²SCAN, on three oxides and TiCoSb, whose gaps reach 2.2 eV, it fell short of all 14 measured coefficients, typically by a third."}}, "run_times": {"this_property": ["r²SCAN single point, 2 runs (7 atoms): 4 s (4×4×4 k-mesh) and 7 s (6×6×6 k-mesh) on 4 vCPUs (AMD EPYC).", "r²SCAN single point with band energies, 5 runs (7 atoms, 4×4×4 k-mesh): from 5 s (bands at 15 k-points) to 11 s (bands at 55 k-points) on 4 vCPUs (AMD EPYC), summing to 34 s.", "r²SCAN+SOC single point with band energies, 3 runs (7 atoms, 4×4×4 k-mesh): from 7 s (bands at 36 k-points) to 32 s (bands at 225 k-points) on 16 vCPUs (AMD EPYC), summing to 53 s.", "BoltzTraP2, band interpolation and Boltzmann transport (7 atoms, 6 bands, 331 irreducible k-points): 5 s on 4 vCPUs (AMD EPYC).", "BoltzTraP2, band interpolation and search for valleys (7 atoms, 6 bands, 331 irreducible k-points): 2 s on 4 vCPUs (AMD EPYC).", "Together these used 18 vCPU-minutes."]}}